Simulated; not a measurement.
{"formula": "Fe2Co3Ge", "space_group": "P-3m1", "property": "shifts of the vibrations at Γ with pressure", "method": {"name": "harmonic modes at Γ, from force constants by displacements in r²SCAN, in cells with 2% less and more volume, with the shape and atoms relaxed, in the same magnetic order", "program": "The DFT code, with our own scripts for the modes and their slopes", "known_error": "In our only test on a metal, Sb, the slope was nearly twice the measured one, while in 14 insulators without moments, half of 62 measured slopes, all under 10 cm⁻¹ per GPa, were met within 0.4."}, "notes": ["A Grüneisen parameter is −d ln ν/d ln V, and a slope is that times the frequency over the bulk modulus, both at zero pressure and 0 K.", "In our tests, two codes' Grüneisen parameters differed by up to 0.15 for lines above 170 cm⁻¹, and mostly by up to 0.4 for those from 90 to 150, and none under 90 was compared. For a line near 90 cm⁻¹ that pressure softens fast, they were −5.9 and −4.4.", "In our tests on 20 non-magnetic metals in r²SCAN, 1.5 times the k-points along each axis changed the highest line's Grüneisen parameter by 3% or less in 18, and by 10 and 14% in the other two.", "The k-points can move a metal's low modes far: in our tests a denser mesh raised one by half in one metal, and made a large imaginary one real in another.", "The remaining notes are on the crystal's structure and ground state.", "r²SCAN puts the magnetic metals Cr, Fe and Co too low in energy beside many of their compounds, so one that has been made can seem unstable, most of all where that element is among its competing phases.", "r²SCAN can give a metal moments that are too large, or that the real one lacks, and can choose the wrong order."], "caution": "Some of these results are doubtful; see the notes after them.", "structure": {"cell": {"a": 4.025, "c": 9.889}, "sites": [["Fe", "1a", 0, 0, 0], ["Fe", "1b", 0, 0, 0.5], ["Fe", "2d", "1/3", "2/3", 0.1661], ["Co", "2c", 0, 0, 0.2479], ["Co", "2d", "1/3", "2/3", 0.4168], ["Co", "2d", "1/3", "2/3", 0.9195], ["Ge", "2d", "1/3", "2/3", 0.667]], "relaxed_in": "r²SCAN", "starting_structure": "a calculated one from the Alexandria database"}, "values": {"highest_mode_slope_cm-1_per_GPa": 1.9, "highest_mode_gruneisen_parameter": 1.3, "least_gruneisen_parameter_of_modes_from_50_cm-1": 1.2, "modes": [{"frequency_cm-1": 106, "symmetry": "Eu", "allowed_in": "infrared", "gruneisen_parameter": 1.4, "slope_cm-1_per_GPa": 0.8, "kinetic_energy_and_motion": "Co 51%, Fe 39%"}, {"frequency_cm-1": 109, "symmetry": "Eg", "allowed_in": "Raman", "gruneisen_parameter": 1.2, "slope_cm-1_per_GPa": 0.7, "kinetic_energy_and_motion": "Co 45%, Ge 39%, Fe 16%"}, {"frequency_cm-1": 186, "symmetry": "A1g", "allowed_in": "Raman", "gruneisen_parameter": 1.62, "slope_cm-1_per_GPa": 1.5, "kinetic_energy_and_motion": "Ge 70%, Co 28%"}, {"frequency_cm-1": 186, "symmetry": "A2u", "allowed_in": "infrared", "gruneisen_parameter": 1.92, "slope_cm-1_per_GPa": 1.8, "kinetic_energy_and_motion": "Co 45%, Ge 38%, Fe 17%"}, {"frequency_cm-1": 190, "symmetry": "Eg", "allowed_in": "Raman", "gruneisen_parameter": 1.54, "slope_cm-1_per_GPa": 1.5, "kinetic_energy_and_motion": "Co 39%, Fe 33%, Ge 28%"}, {"frequency_cm-1": 191, "symmetry": "Eu", "allowed_in": "infrared", "gruneisen_parameter": 1.64, "slope_cm-1_per_GPa": 1.6, "kinetic_energy_and_motion": "Co 39%, Fe 33%, Ge 28%"}, {"frequency_cm-1": 201, "symmetry": "A2u", "allowed_in": "infrared", "gruneisen_parameter": 1.6, "slope_cm-1_per_GPa": 1.6, "kinetic_energy_and_motion": "Co 53%, Fe 42%"}, {"frequency_cm-1": 202, "symmetry": "A1g", "allowed_in": "Raman", "gruneisen_parameter": 1.66, "slope_cm-1_per_GPa": 1.7, "kinetic_energy_and_motion": "Co 58%, Fe 42%"}, {"frequency_cm-1": 229, "symmetry": "A2u", "allowed_in": "infrared", "gruneisen_parameter": 1.78, "slope_cm-1_per_GPa": 2.0, "kinetic_energy_and_motion": "Fe 50%, Co 28%, Ge 21%; stretches Co–Ge"}, {"frequency_cm-1": 233, "symmetry": "Eu", "allowed_in": "infrared", "gruneisen_parameter": 1.94, "slope_cm-1_per_GPa": 2.3, "kinetic_energy_and_motion": "Fe 53%, Co 23%, Ge 23%; stretches Co–Ge"}, {"frequency_cm-1": 247, "symmetry": "A1g", "allowed_in": "Raman", "gruneisen_parameter": 1.83, "slope_cm-1_per_GPa": 2.3, "kinetic_energy_and_motion": "Co 77%, Ge 20%; stretches Co–Ge"}, {"frequency_cm-1": 252, "symmetry": "Eg", "allowed_in": "Raman", "gruneisen_parameter": 1.84, "slope_cm-1_per_GPa": 2.3, "kinetic_energy_and_motion": "Co 95%; stretches Co–Ge"}, {"frequency_cm-1": 253, "symmetry": "A2u", "allowed_in": "infrared", "gruneisen_parameter": 2.1, "slope_cm-1_per_GPa": 2.6, "kinetic_energy_and_motion": "Co 47%, Fe 39%; stretches Co–Ge"}, {"frequency_cm-1": 255, "symmetry": "A1g", "allowed_in": "Raman", "gruneisen_parameter": 1.69, "slope_cm-1_per_GPa": 2.2, "kinetic_energy_and_motion": "Co 80%; stretches Co–Ge"}, {"frequency_cm-1": 257, "symmetry": "Eu", "allowed_in": "infrared", "gruneisen_parameter": 2.16, "slope_cm-1_per_GPa": 2.8, "kinetic_energy_and_motion": "Co 48%, Fe 39%; stretches Co–Ge"}, {"frequency_cm-1": 261, "symmetry": "Eg", "allowed_in": "Raman", "gruneisen_parameter": 1.94, "slope_cm-1_per_GPa": 2.5, "kinetic_energy_and_motion": "Co 70%, Ge 30%; stretches Co–Ge"}, {"frequency_cm-1": 265, "symmetry": "Eu", "allowed_in": "infrared", "gruneisen_parameter": 2.08, "slope_cm-1_per_GPa": 2.8, "kinetic_energy_and_motion": "Fe 49%, Co 45%"}, {"frequency_cm-1": 269, "symmetry": "Eg", "allowed_in": "Raman", "gruneisen_parameter": 2.01, "slope_cm-1_per_GPa": 2.7, "kinetic_energy_and_motion": "Co 51%, Fe 48%"}, {"frequency_cm-1": 272, "symmetry": "A2u", "allowed_in": "infrared", "gruneisen_parameter": 2.07, "slope_cm-1_per_GPa": 2.8, "kinetic_energy_and_motion": "Fe 59%, Co 39%"}, {"frequency_cm-1": 276, "symmetry": "A1g", "allowed_in": "Raman", "gruneisen_parameter": 1.91, "slope_cm-1_per_GPa": 2.6, "kinetic_energy_and_motion": "Co 57%, Fe 42%"}, {"frequency_cm-1": 278, "symmetry": "Eu", "allowed_in": "infrared", "gruneisen_parameter": 1.92, "slope_cm-1_per_GPa": 2.7, "kinetic_energy_and_motion": "Fe 56%, Co 43%"}, {"frequency_cm-1": 285, "symmetry": "A2u", "allowed_in": "infrared", "gruneisen_parameter": 1.3, "slope_cm-1_per_GPa": 1.9, "kinetic_energy_and_motion": "Fe 62%, Co 38%"}], "bulk_modulus_GPa": 200, "percent_change_of_axes_for_1_percent_of_volume": {"a": 0.33, "c": 0.35}}, "ground_state": {"method": "r²SCAN", "program": "dft", "energy_above_hull_meV_per_atom": 2, "magnetic_order": "ferromagnetic"}, "notes_on_the_results": {"notes": ["If it's really a metal, free electrons largely hide the infrared lines.", "A separate calculation of its harmonic spectrum, by frozen waves, found no imaginary mode at its own wavevectors."]}, "run_times": {"this_property": ["r²SCAN relaxation in a fixed cell, 5 runs (12 atoms, 576 k-points, spin-polarised): from 19 s (1 step) to 35 s (4 steps) on 16 vCPUs (AMD EPYC), summing to 2.4 min.", "r²SCAN finite-difference Γ-point phonons with their ground state, 3 runs (12 atoms, 576 k-points, spin-polarised): 9.5 to 24 min each on 16 vCPUs, summing to 47 min.", "Together these used 13 vCPU-hours."]}}